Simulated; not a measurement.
{"formula": "Ga3AlAs4", "space_group": "P-43m", "property": "a dopant's or impurity's charge states, levels and formation energy", "of": {"defect": "interstitial W"}, "series": ["Guests between the atoms in Ga3AlAs4 (P-43m)", "W between the atoms in different crystals"], "results": {"r²SCAN": {"method": {"name": "r²SCAN supercell at one k-point, searched from several starting structures in PBEsol, corrected for its size, and set against HSE06's band edges, with the energies of the states that are stable or nearly so from a larger supercell of 96 atoms at four k-points", "program": "VASP 6.6.1 for the supercells and the alignment of the band edges, and our DFT code for the host's permittivities, gap in HSE06 and competing phases, with our own scripts for the search, the relaxations and the size correction", "known_error": "As it's run here, against 10 measured levels of interstitials (all in Si or Ge), this method was 0.08 eV off on average, or 7% of the gap (18% at worst), where guessing mid-gap is 27% off. Any that it didn't find in the gap (2) count as at its edge. That passed our mark. As it's run here, against 33 measured levels of 4d and 5d metals on a site (21 in Si or Ge), this method was 0.18 eV off on average, or 14% of the gap (35% at worst), and mostly too high, where guessing mid-gap is 26% off. Any that it didn't find in the gap (5) count as at its edge. That passed our mark. The tests of the method as it's run here weren't blind: the calculation, and our rules for which values count, were refined after results on those cases had been seen, though nothing was fitted to them. Formation energies were checked only for 8 interstitial 3d metals in Si, and were 0.43 eV (16%) from measured ones on average, and mostly too low.", "formation_energies": "They are VASP's, all lowered by 0.03 eV, which is our DFT code's difference from it on single points at a charge of +1, each with its own elements. That is because VASP's PAW files here are lighter."}, "values": {"host_band_gap_in_HSE06_eV": 1.67, "stable_charges": [2, 1, 0], "further_charges_may_be_stable": true, "transition_levels": [{"charges": "+2/+1", "above_valence_band_eV": 0.41, "below_conduction_band_eV": 1.26}, {"charges": "+1/0", "above_valence_band_eV": 0.88, "below_conduction_band_eV": 0.79}], "formation_energy_with_fermi_level_at_valence_band_top_eV": {"+4": 4.51, "+3": 3.58, "+2": 3.54, "+1": 3.96, "0": 4.84}, "formation_energy_with_fermi_level_in_mid_gap_eV": 4.79, "growth_for_these_energies": {"favours_the_defect": "most", "chemical_potentials_from_elements_at_0_K_eV": {"W": 0.0}, "in_equilibrium_with": ["elemental W"]}, "unpaired_electrons": {"+2": 2, "+1": 1, "0": 0}, "capture_of_a_carrier": {"check_of_the_relaxation_energy": {"method": "r²SCAN in VASP, on its own structures, corrected for each cell's size", "in_the_first_supercell_at_one_k_point_eV": 0.14, "in_96_atoms_with_four_k_points_eV": 0.16}, "charge_before": 0, "captures": "hole", "zero_phonon_line_eV": 0.88, "relaxation_energy_eV": 0.14, "mean_phonon_energy_meV": 26, "huang_rhys_factor": 5.6, "classical_barrier_to_nonradiative_capture_eV": 0.94, "emission_peak_if_radiative_eV": 0.74, "emission_width_at_300_K_eV": 0.21}}, "bader_charges": {"method": "Bader's partition of r²SCAN's density in our DFT code, on VASP's structures and spins, in units of e. They are usually much smaller than formal charges.", "by_the_cell's_charge": {"+2": {"guest": 0.49, "nearest_neighbours": [{"element": "Ga", "count": 3, "mean_charge": 0.7, "in_the_perfect_crystal": 0.77}, {"element": "Al", "count": 1, "mean_charge": 2.13, "in_the_perfect_crystal": 2.1}, {"element": "As", "count": 6, "mean_charge": -1.05, "in_the_perfect_crystal": -1.1}]}, "+1": {"guest": 0.33, "nearest_neighbours": [{"element": "Ga", "count": 3, "mean_charge": 0.68, "in_the_perfect_crystal": 0.77}, {"element": "Al", "count": 1, "mean_charge": 2.14, "in_the_perfect_crystal": 2.1}, {"element": "As", "count": 6, "mean_charge": -1.08, "in_the_perfect_crystal": -1.1}]}, "0": {"guest": 0.17, "nearest_neighbours": [{"element": "Ga", "count": 3, "mean_charge": 0.67, "in_the_perfect_crystal": 0.77}, {"element": "Al", "count": 1, "mean_charge": 2.15, "in_the_perfect_crystal": 2.1}, {"element": "As", "count": 6, "mean_charge": -1.11, "in_the_perfect_crystal": -1.1}]}}}, "second_code": {"method": "Our DFT code repeated the stable states in r²SCAN as single points on VASP's structures and spins, with its own PAW files and its own energies of the elements. It then searched each for a lower electronic state, with the spin free and the atoms held. The structures, the band edges, any change in a larger supercell and any hydrogen-like estimate are taken from the first calculation, so those aren't checked.", "levels_above_valence_band": {"(+2/+1)": {"VASP_eV": 0.41, "dft_eV": 0.44, "difference_as_percent_of_the_gap": 1.6}, "(+1/0)": {"VASP_eV": 0.88, "dft_eV": 0.9, "difference_as_percent_of_the_gap": 1.2}}, "formation_energy_from_the_elements_in_mid_gap": {"VASP_eV": 4.82, "dft_eV": 4.79, "difference_as_percent": -0.5}, "search_by_charge": {"+2": "It found no state more than 0.05 eV lower.", "+1": "It found no state more than 0.05 eV lower.", "0": "It found no state more than 0.05 eV lower."}}, "g0w0": {"method": "Our DFT code ran G₀W₀ from r²SCAN, without spin–orbit coupling, on the host's own cell, with a k-mesh of 3×3×3, and on the defect's closed shells, with the supercell's 48 sites and one k-point. A closed shell's quasiparticle gives the level with the atoms held, and our own code corrects that for the cell's size, taking its charge as a point. VASP's energy of the relaxation that follows is added where an electron leaves, and subtracted where one arrives. A level that takes several electrons at once is the mean of its steps. These levels weren't converged in the cell's size or checked against measurements, and a d or f level can depend strongly on the functional from which G₀W₀ starts.", "host's_gap_eV": 1.77, "levels": {"(+1/0)": {"r²SCAN's_level_as_percent_of_HSE06's_gap": 53, "G₀W₀'s_level_above_its_valence_band_eV": 0.95, "as_percent_of_its_gap": 54, "steps": [{"from_charge": 0, "to_charge": 1, "G₀W₀'s_level_with_the_atoms_held_eV": 0.87, "r²SCAN's_relaxation_energy_eV": 0.14, "change_in_a_larger_supercell_eV": -0.06}]}}}}, "HSE06": {"method": {"name": "HSE06 supercell at one k-point, with the atoms relaxed from where r²SCAN left them after a search in PBEsol, and corrected for its size, with r²SCAN's changes of energy in a larger supercell of 96 atoms at four k-points", "program": "Our DFT code, after the semilocal runs in VASP 6.6.1, with our own scripts for the search, the relaxations and the size correction", "known_error": "As it's run here, against 9 measured levels of interstitials (all in Si or Ge), this method was 0.13 eV off on average, or 12% of the gap (28% at worst), where guessing mid-gap is 26% off. Any that it didn't find in the gap (2) count as at its edge. That missed our pass mark, since it lacked over a fifth of the levels. It gave no value for 1 more. As it's run here, against 33 measured levels of 4d and 5d metals on a site (21 in Si or Ge), this method was 0.12 eV off on average, or 10% of the gap (32% at worst), and mostly too high, where guessing mid-gap is 26% off. Any that it didn't find in the gap (6) count as at its edge. That passed our mark. The tests of the method as it's run here weren't blind: the calculation, and our rules for which values count, were refined after results on those cases had been seen, though nothing was fitted to them."}, "values": {"host_band_gap_eV": 1.67, "stable_charges": [3, 2, 1, 0], "further_charges_may_be_stable": true, "transition_levels": [{"charges": "+3/+2", "above_valence_band_eV": 0.0, "below_conduction_band_eV": 1.67}, {"charges": "+2/+1", "above_valence_band_eV": 0.48, "below_conduction_band_eV": 1.19}, {"charges": "+1/0", "above_valence_band_eV": 0.95, "below_conduction_band_eV": 0.72}], "capture_of_a_carrier": {"check_of_the_relaxation_energy": {"method": "r²SCAN in VASP, on its own structures, corrected for each cell's size", "in_the_first_supercell_at_one_k_point_eV": 0.14, "in_96_atoms_with_four_k_points_eV": 0.16}, "charge_before": 0, "captures": "hole", "zero_phonon_line_eV": 0.95, "relaxation_energy_eV": 0.14, "mean_phonon_energy_meV": 28, "huang_rhys_factor": 5.2, "classical_barrier_to_nonradiative_capture_eV": 1.14, "emission_peak_if_radiative_eV": 0.81, "emission_width_at_300_K_eV": 0.21}}}, "DD-RSH-CAM": {"method": {"name": "DD-RSH-CAM supercell at one k-point, with the atoms relaxed from where r²SCAN left them after a search in PBEsol, and corrected for its size, with r²SCAN's changes of energy in a larger supercell of 96 atoms at four k-points", "program": "Our DFT code, after the semilocal runs in VASP 6.6.1, with our own scripts for the search, the relaxations and the size correction", "known_error": "As it's run here, against 9 measured levels of interstitials (all in Si or Ge), this method was 0.23 eV off on average, or 20% of the gap (54% at worst), and mostly too high, where guessing mid-gap is 26% off. Any that it didn't find in the gap (2) count as at its edge. That missed our pass mark, since it lacked over a fifth of the levels. It gave no value for 1 more. As it's run here, against 31 measured levels of 4d and 5d metals on a site (21 in Si or Ge), this method was 0.17 eV off on average, or 13% of the gap (32% at worst), and mostly too high, where guessing mid-gap is 25% off. Any that it didn't find in the gap (6) count as at its edge. That passed our mark. It gave no value for 2 more. The tests of the method as it's run here weren't blind: the calculation, and our rules for which values count, were refined after results on those cases had been seen, though nothing was fitted to them."}, "values": {"host_band_gap_eV": 1.89, "stable_charges": [3, 2, 1, 0], "further_charges_may_be_stable": true, "transition_levels": [{"charges": "+3/+2", "above_valence_band_eV": 0.07, "below_conduction_band_eV": 1.83}, {"charges": "+2/+1", "above_valence_band_eV": 0.52, "below_conduction_band_eV": 1.37}, {"charges": "+1/0", "above_valence_band_eV": 0.98, "below_conduction_band_eV": 0.91}], "capture_of_a_carrier": {"check_of_the_relaxation_energy": {"method": "r²SCAN in VASP, on its own structures, corrected for each cell's size", "in_the_first_supercell_at_one_k_point_eV": 0.14, "in_96_atoms_with_four_k_points_eV": 0.16}, "charge_before": 0, "captures": "hole", "zero_phonon_line_eV": 0.98, "relaxation_energy_eV": 0.14, "mean_phonon_energy_meV": 28, "huang_rhys_factor": 5.0, "classical_barrier_to_nonradiative_capture_eV": 1.24, "emission_peak_if_radiative_eV": 0.84, "emission_width_at_300_K_eV": 0.21}}}}, "agreement": "The functionals r²SCAN, HSE06 and DD-RSH-CAM agree that this defect can turn positive (a donor level), but not on its charges: in r²SCAN it is stable at a charge of +2, +1 and 0; in HSE06 and DD-RSH-CAM at +3, +2, +1 and 0. A level counts here however deep it is, and needn't dope the crystal. Further charges may be stable in each. Of the levels that can be compared, (+1/0) differs most: r²SCAN, HSE06 and DD-RSH-CAM put it 53%, 57% and 52% of the way up their gaps, and differ by 5% of the gap. These results aren't independent: the hybrids start from r²SCAN's structures and spins, or from each other's, and try no other charge, and r²SCAN takes HSE06's band edges.", "formation_energy_from_the_elements_in_mid_gap": {"about": "The guest comes from its element at 0 K, and any atom that it replaces returns to its own, so no compound limits their chemical potentials. The Fermi level is in the middle of HSE06's gap, and each method has its own lowest charge there. The elements have r²SCAN's structures and magnetic orders in each method, but for weak moments and moves worth under 0.05 eV, and any change that r²SCAN found in a larger supercell is added in each. Unless it's noted otherwise, the r²SCAN and rev-vdW-DF2 values are VASP's, shifted by our DFT code's difference from it on single points in r²SCAN. The HSE06 value comes from the same code and supercells as its levels, with no dispersion forces. The rev-vdW-DF2 value comes from single points in VASP on r²SCAN's structures and spins, at each charge within 0.5 eV of the lowest in r²SCAN. HSE06's and rev-vdW-DF2's formation energies haven't been checked against measurements. HSE06's value rests on elemental W, and a hybrid is poorly suited to a metal with partly filled d bands.", "r²SCAN": {"program": "VASP, shifted towards our DFT code", "charge": 1, "energy_eV": 4.79}, "HSE06": {"program": "our DFT code", "charge": 1, "energy_eV": 4.72, "by_charge_with_fermi_level_at_valence_band_top_eV": {"+3": 3.4, "+2": 3.41, "+1": 3.89, "0": 4.84}}, "rev-vdW-DF2": {"program": "VASP, shifted towards our DFT code", "charge": 1, "energy_eV": 4.76}, "agreement": {"on_the_sign": "they agree", "spread_eV": 0.07, "spread_as_percent_of_the_mean_size": 1}}, "explaining_quantities": {"about": "These are for the first supercell, and the charges that came out stable, except those whose energy is only an estimate. Each functional relaxes from the last one's structure, and stops once it's predicted to gain under 8 meV more (16 in r²SCAN, after its first step), so distances may be a few hundredths of an Å off its own minimum, or still the last one's. One k-point can split bonds that should be equal, by as much as 6% for a soft centre in a narrow gap, and so a splitting of that size doesn't show a real distortion. A guest's move off its site may be false too. Orbitals are Kohn–Sham ones at the supercell's one k-point, which misses the band edges, and count from that functional's own valence-band top with no correction for the cell's charge, so they aren't transition levels. The nearest atoms needn't all be bonded.", "host_band_edges_on_r²SCAN's_structure_with_the_mean_potentials_aligned": {"r²SCAN": {"valence_band_top_eV": 0.0, "conduction_band_bottom_eV": 1.28}, "HSE06": {"valence_band_top_eV": -0.18, "conduction_band_bottom_eV": 1.49}}, "host_static_permittivity_in_r²SCAN_principal_values": [12.6, 12.6, 12.6], "r²SCAN": {"moments_and_shares": "within VASP's atomic spheres", "by_charge": {"+2": {"nearest_atoms_Å": {"Ga": [2.57, 2.66, 2.68], "Al": [2.62], "As": [2.76, 2.78, 2.8, 2.84, 2.86, 2.92]}, "largest_move_of_a_host_atom_Å": 0.23, "the_cell's_moment_μB": 2, "moment_on_the_guest_μB": 1.34, "highest_filled_orbital": {"eV": 0.16, "percent_on_the_guest": 64}, "lowest_empty_orbital": {"eV": 0.78, "percent_on_the_guest": 61}}, "+1": {"nearest_atoms_Å": {"Ga": [2.58, 2.58, 2.59], "Al": [2.61], "As": [2.79, 2.79, 2.86, 2.86, 2.89, 2.89]}, "largest_move_of_a_host_atom_Å": 0.17, "the_cell's_moment_μB": 1, "moment_on_the_guest_μB": 0.68, "highest_filled_orbital": {"eV": 0.43, "percent_on_the_guest": 58}, "lowest_empty_orbital": {"eV": 1.05, "percent_on_the_guest": 63}}, "0": {"nearest_atoms_Å": {"Ga": [2.54, 2.55, 2.55], "Al": [2.59], "As": [2.85, 2.86, 2.86, 2.86, 2.87, 2.87]}, "largest_move_of_a_host_atom_Å": 0.11, "the_cell's_moment_μB": 0, "highest_filled_orbital": {"eV": 0.73, "percent_on_the_guest": 61}, "lowest_empty_orbital": {"eV": 1.95, "percent_on_the_guest": 18}}}}, "HSE06": {"moments_and_shares": "Hirshfeld's and Voronoi's, in our DFT code", "by_charge": {"+3": {"nearest_atoms_Å": {"Ga": [2.68, 2.7, 2.7], "Al": [2.7], "As": [2.77, 2.77, 2.78, 2.81, 2.81, 2.82]}, "largest_move_of_a_host_atom_Å": 0.25, "the_cell's_moment_μB": 3, "moment_on_the_guest_μB": 1.98, "highest_filled_orbital": {"eV": -0.57, "percent_on_the_guest": 22}, "lowest_empty_orbital": {"eV": 1.01, "percent_on_the_guest": 42}}, "+2": {"nearest_atoms_Å": {"Ga": [2.59, 2.69, 2.7], "Al": [2.62], "As": [2.75, 2.77, 2.78, 2.83, 2.84, 2.89]}, "largest_move_of_a_host_atom_Å": 0.25, "the_cell's_moment_μB": 2, "moment_on_the_guest_μB": 1.3, "highest_filled_orbital": {"eV": 0.11, "percent_on_the_guest": 42}, "lowest_empty_orbital": {"eV": 1.28, "percent_on_the_guest": 36}}, "+1": {"nearest_atoms_Å": {"Ga": [2.6, 2.61, 2.61], "Al": [2.61], "As": [2.77, 2.78, 2.84, 2.85, 2.87, 2.87]}, "largest_move_of_a_host_atom_Å": 0.18, "the_cell's_moment_μB": 1, "moment_on_the_guest_μB": 0.65, "highest_filled_orbital": {"eV": 0.43, "percent_on_the_guest": 38}, "lowest_empty_orbital": {"eV": 1.58, "percent_on_the_guest": 40}}, "0": {"nearest_atoms_Å": {"Ga": [2.55, 2.56, 2.56], "Al": [2.6], "As": [2.84, 2.85, 2.85, 2.85, 2.86, 2.86]}, "largest_move_of_a_host_atom_Å": 0.12, "the_cell's_moment_μB": 0, "highest_filled_orbital": {"eV": 0.71, "percent_on_the_guest": 41}, "lowest_empty_orbital": {"eV": 2.31, "percent_on_the_guest": 8}}}}, "DD-RSH-CAM": {"moments_and_shares": "Hirshfeld's and Voronoi's, in our DFT code", "by_charge": {"+3": {"nearest_atoms_Å": {"Ga": [2.69, 2.71, 2.71], "Al": [2.7], "As": [2.77, 2.77, 2.77, 2.8, 2.8, 2.8]}, "largest_move_of_a_host_atom_Å": 0.27, "the_cell's_moment_μB": 3, "moment_on_the_guest_μB": 2.03, "highest_filled_orbital": {"eV": -0.62, "percent_on_the_guest": 17}, "lowest_empty_orbital": {"eV": 1.11, "percent_on_the_guest": 41}}, "+2": {"nearest_atoms_Å": {"Ga": [2.6, 2.7, 2.71], "Al": [2.62], "As": [2.75, 2.76, 2.78, 2.81, 2.83, 2.88]}, "largest_move_of_a_host_atom_Å": 0.26, "the_cell's_moment_μB": 2, "moment_on_the_guest_μB": 1.35, "highest_filled_orbital": {"eV": 0.12, "percent_on_the_guest": 42}, "lowest_empty_orbital": {"eV": 1.36, "percent_on_the_guest": 35}}, "+1": {"nearest_atoms_Å": {"Al": [2.61], "Ga": [2.61, 2.62, 2.62], "As": [2.77, 2.77, 2.83, 2.83, 2.86, 2.87]}, "largest_move_of_a_host_atom_Å": 0.19, "the_cell's_moment_μB": 1, "moment_on_the_guest_μB": 0.69, "highest_filled_orbital": {"eV": 0.42, "percent_on_the_guest": 39}, "lowest_empty_orbital": {"eV": 1.65, "percent_on_the_guest": 40}}, "0": {"nearest_atoms_Å": {"Ga": [2.56, 2.57, 2.57], "Al": [2.59], "As": [2.84, 2.84, 2.84, 2.85, 2.85, 2.85]}, "largest_move_of_a_host_atom_Å": 0.13, "the_cell's_moment_μB": 0, "highest_filled_orbital": {"eV": 0.67, "percent_on_the_guest": 42}, "lowest_empty_orbital": {"eV": 2.36, "percent_on_the_guest": 8}}}}}, "structure": {"host": {"relaxed_in": "r²SCAN", "relaxed_by": "our DFT code", "cell": {"a": 5.671}, "sites": [["Ga", "3c", 0, 0.5, 0.5], ["Al", "1a", 0, 0, 0], ["As", "4e", 0.2498, 0.2498, 0.2498]], "starting_structure": "an ordered model of a disordered alloy, made by putting other elements into a structure from the Materials Project or the Crystallography Open Database and relaxing it with the learned potential PET-OMat"}, "defect_in_r²SCAN": {"supercell_vectors_Å": [[-5.671, -5.671, 5.671], [-5.671, 5.671, 5.671], [-5.671, 0.0, -11.342]], "the_16_nearest_atoms_from_the_guest_by_charge_Å": {"+2": [["Ga", -1.39, -1.6, 1.45], ["Al", 1.49, -1.54, -1.51], ["Ga", -1.48, 1.51, -1.62], ["Ga", 1.61, 1.51, 1.52], ["As", -2.76, 0.01, -0.05], ["As", 0.05, 2.78, -0.03], ["As", 0.09, 0.01, 2.8], ["As", 2.84, -0.02, -0.03], ["As", 0.03, -0.02, -2.86], ["As", 0.08, -2.92, -0.06], ["Ga", -4.21, 1.41, 1.39], ["Ga", -1.38, 1.41, 4.22], ["Al", -4.17, -1.46, -1.47], ["Ga", -1.37, 4.24, 1.38], ["Al", 1.49, -1.46, 4.21], ["Al", 1.47, 4.24, -1.44]], "+1": [["Ga", 1.53, 1.52, 1.42], ["Ga", -1.44, -1.59, 1.45], ["Ga", -1.43, 1.52, -1.53], ["Al", 1.49, -1.52, -1.5], ["As", -2.79, -0.03, -0.04], ["As", 0.06, -0.03, 2.79], ["As", 0.02, -0.05, -2.86], ["As", 2.86, -0.05, -0.06], ["As", 0.06, -2.89, -0.06], ["As", 0.03, 2.89, -0.04], ["Ga", -1.37, 1.41, 4.2], ["Ga", -4.21, 1.41, 1.37], ["Al", -4.19, -1.47, -1.46], ["Al", 1.47, -1.47, 4.2], ["Ga", -1.4, 4.27, 1.39], ["Ga", 4.27, -1.48, 1.38]], "0": [["Ga", -1.44, -1.5, 1.45], ["Ga", 1.51, 1.45, 1.45], ["Ga", -1.46, 1.44, -1.51], ["Al", 1.5, -1.49, -1.5], ["As", 0.04, 2.85, -0.04], ["As", 0.05, -0.03, 2.86], ["As", -2.86, -0.04, -0.02], ["As", 0.06, -2.86, -0.06], ["As", 0.04, -0.06, -2.87], ["As", 2.87, -0.06, -0.06], ["Ga", -1.4, 1.39, 4.22], ["Ga", -1.39, 4.23, 1.38], ["Ga", -4.23, 1.4, 1.39], ["Al", -4.22, -1.47, -1.46], ["Al", 1.46, -1.47, 4.22], ["Al", 1.45, 4.24, -1.45]]}}}, "notes": {"on all the methods": ["Charges from +6 to 0 were calculated, in a supercell of 48 atoms whose images lie 9.8 Å apart. There, at one mean-value k-point, away from Γ, VASP relaxed 148 defect structures with PBEsol, and then, with r²SCAN, the best at each charge that the defect held. A relaxation stops, often at its first step in the second functional, once it is predicted to gain under 4 meV more in the first or 8 meV in the second (16 after its first step), and that gain is counted. One that runs out of steps may have up to 50 meV left. The size correction (after Kumagai and Oba) uses a static permittivity of 12.6. Of the structures in PBEsol, 96 began from random places, at charges of +3, +2, +1 and 0. An earlier best structure at each such charge was also relaxed further in PBEsol, towards a tolerance of 0.2 meV. Where PBEsol left other forms near the best there, the lowest few were relaxed in r²SCAN too. Last, one in PBEsol began from the best structure of a nearby charge. That stage found no clearly lower state that is counted.", "Only its likeliest places and some random ones were calculated, so a lower one may have been missed.", "A guest that takes a host atom's site, and leaves that atom between the others, can count as this defect too, but the search often misses such forms. The values aren't compared with those of the two as separate defects, which may cost less.", "Only the nearest neighbours are listed, so longer bonds may be left out.", "Every value leaves out spin–orbit coupling, which in r²SCAN narrows the host's gap by 0.10 eV (8%). It is strong in the 5d shell of W, so any level or spin that involves that shell is less sure.", "The host was relaxed with its symmetry kept. On a coarser k-mesh that both codes took, VASP's gap with the supercell's PAW files differs from our DFT code's in HSE06 by −0.017 eV (−1.0%), and in DD-RSH-CAM by −0.084 eV (−4.5%). The conduction-band bottom is set by our DFT code's gap, so depths below it from VASP's cells would change by as much against VASP's own.", "DD-RSH-CAM's share of exact exchange comes from the electronic permittivity in r²SCAN, and wasn't made self-consistent. Fitted to the screening in the random-phase approximation on r²SCAN's bands, its inverse range is 1.20 Å⁻¹.", "The search can still miss a lower structure. In 91 settled defects of a random sample, twelve further random starting structures at each charge that they held lowered the least energy at some Fermi level by over 0.1 eV in 11, in r²SCAN's first supercell. The median of those falls was 0.4 eV (17% of the gap), and the largest 1.9 eV. Counting unstable charges too, 27 of 424 states fell by over 0.1 eV. This record's search had one more round than was tested there, and how often that still misses a structure wasn't measured.", "To scale any error here, 0.1 eV is 6% of this crystal's gap in HSE06. The tests and other runs of ours that the methods' notes cite mostly used earlier builds of the programs."], "on r²SCAN": ["Aligned by the mean electrostatic potential, HSE06's valence-band top lies 0.18 eV below r²SCAN's, and its conduction-band bottom 0.21 eV above r²SCAN's, whose gap is 1.28 eV with the supercell's settings. Unless it is said below, a deep level stays put while those edges move, so its depth changes by that edge's shift.", "With r²SCAN, VASP also relaxed the states that are stable or nearly so in a larger supercell, of 96 atoms whose images lie 13.9 Å apart, and corrected them likewise. That changed their energies by +0.01 eV at +3, +0.06 eV at +2, +0.06 eV at +1 and 0.00 eV at 0. In that cell they and the perfect crystal were last relaxed with four k-points in place of one, which by itself changed their energies by up to 0.08 eV. The results include those changes, while the structures and the relaxation that follows a capture are the first cell's. Any other charge takes the change of the nearest one that was repeated. Counting from the valence-band top, the first cell alone gave (+2/+1) at 0.42 eV; (+1/0) at 0.94 eV.", "At a charge of +2, with two unpaired electrons and 81% of the atoms' spin on one W, it has 3 Ga at 2.57 to 2.68 Å, 1 Al at 2.62 Å and 6 As at 2.76 to 2.92 Å. At a charge of +1, with one unpaired electron and 81% of the atoms' spin on one W, it has 3 Ga at 2.59 Å, 1 Al at 2.61 Å and 6 As at 2.79 to 2.89 Å. At a charge of 0, it has 3 Ga at 2.54 Å, 1 Al at 2.59 Å and 6 As at 2.86 Å.", "At a charge of 0 the defect can capture a hole from the valence-band top, which frees 0.88 eV. The atoms then move, by 1.9 amu^½ Å in mass-weighted distance, and give 0.14 eV to phonons, so the emission peaks at 0.74 eV. Of that relaxation, 0.03 eV is the correction for the cell's size, mostly for the ions' polarisation beyond it. The motion and its forces are only those within the cell. By the forces that set off that motion, the phonons' mean energy is 26 meV, and so the Huang–Rhys factor is 5.6. That makes the band 0.14 eV wide at half its height in the cold, and 0.21 eV at 300 K. The two states' parabolas cross 0.94 eV up, which is the classical barrier to capture without light. Any error in HSE06's gap passes into these energies. Stiff modes rule the phonons' mean energy, so the Huang–Rhys factor is a lower bound. This isn't the light of a transition within W's own d or f shells, which wasn't calculated. In our tests of an earlier version of this method in GaN, emission peaks were 0.15 to 0.9 eV too low, or 4 to 26% of its gap.", "Where W has a partly filled d or f shell, its levels are less sure, since r²SCAN misplaces such a shell. No run was made at a negative charge, since the search stops where PBEsol shows no level of the defect's own for more electrons, so such a state isn't ruled out.", "With the Fermi level at the valence-band top, the formation energy is 6.25 eV at a charge of +6 and 5.36 eV at +5. By these runs those charges are never stable, and in a larger cell the defect may not keep them.", "The size correction reaches 2.6 eV in the first supercell, so the energy at a charge of +4 and +3 is less sure.", "The chemical potentials rest on energies at 0 K in r²SCAN, by our DFT code, of the elements, the host and any competing phases, each relaxed within its symmetry and searched for lower magnetic states in small cells. Those phases were picked from lists of known and predicted crystals by earlier calculations and learned potentials' estimates, so one may have been missed. Unmeasured cells that seem to be only the host with a little of the guest weren't counted."], "on HSE06": ["Our DFT code then relaxed the perfect cell and seven of the defect's structures in HSE06, on the same lattice. The perfect cell's atoms hardly moved. The valence-band top and the gap of 1.67 eV are HSE06's by our DFT code for the crystal's own cell, whose atoms were relaxed likewise, but on a k-mesh and with its symmetry kept. That hardly changed the gap.", "At each structure's end our DFT code searched for a lower electronic state, with the net spin free. The atoms were held in that search, so it can miss a state that is lower only once they have moved. For the states that count it found none more than 0.03 eV lower.", "With r²SCAN, VASP also relaxed the states that are stable or nearly so in a larger supercell, of 96 atoms whose images lie 13.9 Å apart, and corrected them likewise. That changed their energies by +0.01 eV at +3, +0.06 eV at +2, +0.06 eV at +1 and 0.00 eV at 0. In that cell they and the perfect crystal were last relaxed with four k-points in place of one, which by itself changed their energies by up to 0.08 eV. HSE06 wasn't run in that cell, and its energies at those charges are given the same changes. Any other charge takes the change of the nearest one that was repeated.", "As the Fermi level rises through the gap, the defect's charge goes from +3 to +2, then +1, then 0. (+3/+2) lies 0.00 eV above the valence-band top and 1.67 eV below the conduction-band bottom. (+2/+1) lies 0.48 eV above the valence-band top and 1.19 eV below the conduction-band bottom. (+1/0) lies 0.95 eV above the valence-band top and 0.72 eV below the conduction-band bottom. No negative state was found to be stable in the gap.", "Counting from the valence-band top, the study from r²SCAN's energies, in the same gap, has (+2/+1) at 0.42 eV; (+1/0) at 0.88 eV.", "At a charge of +3, with three unpaired electrons and 66% of the atoms' spin on one W, it has 3 Ga at 2.69 Å, 1 Al at 2.70 Å and 6 As at 2.77 to 2.82 Å. At a charge of +2, with two unpaired electrons and 65% of the atoms' spin on one W, it has 3 Ga at 2.59 to 2.70 Å, 1 Al at 2.62 Å and 6 As at 2.75 to 2.89 Å. At a charge of +1, with one unpaired electron and 64% of the atoms' spin on one W, it has 3 Ga at 2.60 Å, 1 Al at 2.61 Å and 6 As at 2.77 to 2.87 Å. At a charge of 0, it has 3 Ga at 2.56 Å, 1 Al at 2.60 Å and 6 As at 2.85 Å.", "The defect's own relaxation in HSE06 gained 0.01 eV at +6, 0.02 eV at +5, 0.02 eV at +4, 0.01 eV at +3, 0.01 eV at +2, 0.01 eV at +1 and 0.01 eV at 0.", "At a charge of 0 the defect can capture a hole from the valence-band top, which frees 0.95 eV. The atoms then move, by 1.9 amu^½ Å in mass-weighted distance, and give 0.14 eV to phonons, so the emission peaks at 0.81 eV. Of that relaxation, 0.03 eV is the correction for the cell's size, mostly for the ions' polarisation beyond it. The motion and its forces are only those within the cell. By the forces that set off that motion, the phonons' mean energy is 28 meV, and so the Huang–Rhys factor is 5.2. That makes the band 0.15 eV wide at half its height in the cold, and 0.21 eV at 300 K. The two states' parabolas cross 1.1 eV up, which is the classical barrier to capture without light. Any error in HSE06's gap passes into these energies. Stiff modes rule the phonons' mean energy, so the Huang–Rhys factor is a lower bound. This isn't the light of a transition within W's own d or f shells, which wasn't calculated. This hybrid's light, as it's calculated here, wasn't checked against measurement.", "Where W has a partly filled d or f shell, its levels are less sure, since its starting structures and spins come from semilocal functionals, and a hybrid too can misplace such a shell. No run was made at a negative charge, since the search stops where PBEsol shows no level of the defect's own for more electrons, so such a state isn't ruled out. That near the valence-band top, and at so high a charge, (+3/+2) may not lie in the gap at all, given the error of the correction for the cell's size."], "on DD-RSH-CAM": ["Our DFT code then relaxed the perfect cell and seven of the defect's structures in DD-RSH-CAM, on the same lattice. The perfect cell's atoms moved by up to 0.01 Å, which gained 0.01 eV, and the defect's structures were given the same moves beforehand. The valence-band top and the gap of 1.89 eV are DD-RSH-CAM's by our DFT code for the crystal's own cell, whose atoms were relaxed likewise, but on a k-mesh and with its symmetry kept. That widened the gap by 0.01 eV. DD-RSH-CAM's share of exact exchange falls from 100% at short range to 9% at long range, which is the inverse of the crystal's electronic permittivity, and is half way between at 0.4 Å.", "At each structure's end our DFT code searched for a lower electronic state, with the net spin free. The atoms were held in that search, so it can miss a state that is lower only once they have moved. For the states that count it found none more than 0.03 eV lower.", "With r²SCAN, VASP also relaxed the states that are stable or nearly so in a larger supercell, of 96 atoms whose images lie 13.9 Å apart, and corrected them likewise. That changed their energies by +0.01 eV at +3, +0.06 eV at +2, +0.06 eV at +1 and 0.00 eV at 0. In that cell they and the perfect crystal were last relaxed with four k-points in place of one, which by itself changed their energies by up to 0.08 eV. DD-RSH-CAM wasn't run in that cell, and its energies at those charges are given the same changes. Any other charge takes the change of the nearest one that was repeated.", "As the Fermi level rises through the gap, the defect's charge goes from +3 to +2, then +1, then 0. (+3/+2) lies 0.07 eV above the valence-band top and 1.83 eV below the conduction-band bottom. (+2/+1) lies 0.52 eV above the valence-band top and 1.37 eV below the conduction-band bottom. (+1/0) lies 0.98 eV above the valence-band top and 0.91 eV below the conduction-band bottom. No negative state was found to be stable in the gap.", "Counting from the valence-band top, the study from r²SCAN's energies, in HSE06's gap of 1.7 eV, has (+2/+1) at 0.42 eV; (+1/0) at 0.88 eV. That puts (+2/+1) 1.26 eV and (+1/0) 0.79 eV below HSE06's conduction-band bottom.", "At a charge of +3, with three unpaired electrons and 68% of the atoms' spin on one W, it has 3 Ga at 2.71 Å, 1 Al at 2.70 Å and 6 As at 2.77 to 2.80 Å. At a charge of +2, with two unpaired electrons and 67% of the atoms' spin on one W, it has 3 Ga at 2.60 to 2.71 Å, 1 Al at 2.62 Å and 6 As at 2.75 to 2.88 Å. At a charge of +1, with one unpaired electron and 66% of the atoms' spin on one W, it has 3 Ga at 2.62 Å, 1 Al at 2.61 Å and 6 As at 2.77 to 2.87 Å. At a charge of 0, it has 3 Ga at 2.57 Å, 1 Al at 2.59 Å and 6 As at 2.84 Å.", "The defect's own relaxation in DD-RSH-CAM gained 0.01 eV at +6, 0.01 eV at +5, 0.03 eV at +4, 0.03 eV at +3, 0.02 eV at +2, 0.02 eV at +1 and 0.02 eV at 0.", "At a charge of 0 the defect can capture a hole from the valence-band top, which frees 0.98 eV. The atoms then move, by 1.9 amu^½ Å in mass-weighted distance, and give 0.14 eV to phonons, so the emission peaks at 0.84 eV. Of that relaxation, 0.03 eV is the correction for the cell's size, mostly for the ions' polarisation beyond it. The motion and its forces are only those within the cell. By the forces that set off that motion, the phonons' mean energy is 28 meV, and so the Huang–Rhys factor is 5.0. That makes the band 0.15 eV wide at half its height in the cold, and 0.21 eV at 300 K. The two states' parabolas cross 1.2 eV up, which is the classical barrier to capture without light. Any error in DD-RSH-CAM's gap passes into these energies. Stiff modes rule the phonons' mean energy, so the Huang–Rhys factor is a lower bound. This isn't the light of a transition within W's own d or f shells, which wasn't calculated. This hybrid's light, as it's calculated here, wasn't checked against measurement.", "Where W has a partly filled d or f shell, its levels are less sure, since its starting structures and spins come from semilocal functionals, and a hybrid too can misplace such a shell. No run was made at a negative charge, since the search stops where PBEsol shows no level of the defect's own for more electrons, so such a state isn't ruled out. That near the valence-band top, and at so high a charge, (+3/+2) may not lie in the gap at all, given the error of the correction for the cell's size."]}, "run_times": ["HSE06 single point, with a search for lower states, in our DFT code, 2 runs (48 to 49 atoms): 146 to 378 s each on 8 vCPUs (AMD EPYC).", "HSE06 relaxation, with a search for lower states, in our DFT code, 8 runs (48 to 49 atoms): 74 to 725 s each on 8 vCPUs (AMD EPYC, Intel Xeon).", "HSE06 band edges of the host in our DFT code, 2 runs (8 atoms): 8 to 12 s each on 16 vCPUs (AMD EPYC).", "HSE06 relaxation of the host's own cell in our DFT code (8 atoms): 14 s on 8 vCPUs (AMD EPYC).", "DD-RSH-CAM single point, with a search for lower states, in our DFT code, 2 runs (48 to 49 atoms): 399 to 524 s each on 8 vCPUs (AMD EPYC, Intel Xeon).", "DD-RSH-CAM relaxation, with a search for lower states, in our DFT code, 8 runs (48 to 49 atoms): 177 to 880 s each on 8 vCPUs (AMD EPYC, Intel Xeon).", "DD-RSH-CAM band edges of the host in our DFT code, 2 runs (8 atoms): 10 to 13 s each on 16 vCPUs (AMD EPYC).", "DD-RSH-CAM relaxation of the host's own cell in our DFT code (8 atoms): 29 s on 8 vCPUs (Intel Xeon).", "HSE06 single point of a reference in our DFT code (1 atoms): 14 s on 8 vCPUs (AMD EPYC).", "r²SCAN single point, with a search for lower states, in our DFT code, 4 runs (48 to 49 atoms): 27 to 89 s each on 8 vCPUs (AMD EPYC).", "r²SCAN single point of a reference in our DFT code (1 atoms): 4 s on 8 vCPUs (AMD EPYC).", "G₀W₀ of the host in our DFT code (8 atoms): 9 s on 16 vCPUs (AMD EPYC).", "G₀W₀ of a doped supercell in our DFT code (49 atoms): 36 s on 16 vCPUs (AMD EPYC)."]}